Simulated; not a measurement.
{"property": "core-level binding energies and their shifts (XPS)", "surface": "hydroxylated rutile SnO₂(110), with 4.7 terminal OH and 4.7 bridging OH per nm²", "species": "What this step leaves on the surface.", "notation": "A star marks what is bound to the surface. The atoms before a grafted atom count the surface's hydrogens that its ligands have taken, and it may be bonded to more. NMe₂ is dimethylamido.", "molecules": ["Sn(NMe₂)₄, tetrakis(dimethylamido)tin (TDMASn)", "H₂O, water", "HNMe₂, dimethylamine"], "structure_from": "r²SCAN+rVV10 in our DFT code relaxed it, after a search with a learned potential. Nothing here shows that the step occurs, and the product may have lower forms.", "series": ["Core levels after a step on several surfaces: first Sn(NMe₂)₄ binds at X–H and loses NMe₂ as HNMe₂; then the grafted group loses NMe₂ as HNMe₂ to another X–H; and in this step H₂O replaces the grafted group's NMe₂ with OH, releasing HNMe₂, changing the surface", "Core levels after a step on hydroxylated rutile SnO₂(110), with 4.7 terminal OH and 4.7 bridging OH per nm²: H₂O replaces one NMe₂ of grafted Sn(NMe₂)₄, changing the number of ligands lost to the surface before"], "slab": "The slab was cut from the bulk crystal, with 4 trilayers, of which the lowest 2 are held. Water was split on it, at places that were sought with the learned potential PET-MAD and ranked in r²SCAN+rVV10. Its back has the same ending, which is held too. Here its cell has 109 O, 49 Sn, 29 H, 2 C and N in all, on 1.29 nm², which makes 0.78 of the added species per nm². Binding on this face changes with the number of layers. On the bare slab, split water is bound about 0.1 eV (6%) more weakly than with five or six.", "definition": "A binding energy is the energy that takes one electron out of that atom's core shell, with the other electrons relaxed and the nuclei held, as in the main line of an X-ray photoelectron spectrum (XPS). It counts from the clean face's vacuum level, with the substrate's own lines held where they are on the clean face, as spectra are aligned in practice. A measured spectrum counts from the sample's Fermi level, and so lies several eV lower, so it's the distances between the lines here, the substrate's included, that compare with one. A shift is this line less the other, so that a positive one is a higher binding energy. Its initial-state part is the change in the depth of the shell's Kohn–Sham level without a hole, and its final-state part is the rest, which is negative where the hole is better screened. Satellites, multiplets and vibrations are left out.", "method": "Plane-wave PAW DFT in VASP 6.6.1, in r²SCAN, HSE06 and PBEsol, all on that one structure, with a cutoff of 450 eV, real-space projectors, Gaussian smearing of 0.05 eV, the Γ point, and the Coulomb kernel cut off across the vacuum. The PAW files are O, Sn_d, H, C and N_GW. Each energy is the difference of two self-consistent total energies, with and without the hole (ΔSCF). The hole is spherical and has no spin, and the rest of the core is frozen. The runs have no spin. The electron leaves the slab. Our own classical correction turns the thin slab, with a hole in every cell, into a thick solid with one hole. It treats the hole as a charge in a layered dielectric (after Komsa and Pasquarello, Phys. Rev. Lett. 110, 095505, 2013), whose permittivity is the slab's own answer to a field in r²SCAN. With a hole the bands' fillings are held, with few or no empty bands, so VASP's warnings of too few bands and of their order are expected. The energy is minimised until a step gains under 3 meV, or for at most 16 steps (twice, if those still gain over 30), in PBEsol from the ground state's orbitals, and then in each other functional from the last one's. That aims at the state which grows out of the ground state, though where the hole pulls an empty level down, electrons can drift into it. Charges are Bader's, from critic2, and count the hole's own. They're only a rough guide to a shift, since a hole makes its atom's basin swell, and the border between two atoms of one element moves easily. So a species' gain of Bader electrons overstates what the hole draws from the slab, most of all where its atom is bonded to the surface. A bond here is a distance within about 0.4 Å of the sum of two covalent radii.", "scale": "The calculation gives only differences, so each functional is made to match one measured line of each element, which no shift depends on: Sn 3d5/2 at 484.9 eV from the Fermi level in white tin (as given by the X-Ray Data Booklet), with HSE06 made to match r²SCAN on SnMe4 gas instead; O 1s at 539.9 eV in H2O gas (as given by Ozaki et al., 2016); N 1s at 405.52 eV in NH3 gas (as given by Jana and Herbert, 2023); C 1s at 290.84 eV in CH4 gas (as given by Wang and Chong, 2025). ", "known_errors": "Our lab check was on OH, water and small molecules on oxides, half of them on TiO₂. r²SCAN missed 14 measured shifts between two lines of one element in one sample by 0.30 eV on average, or 11% of their mean size (HSE06 by 0.31 eV and PBEsol by 0.29 eV), and by 1.1 at most, and had the right sign in 14 of the 14 of 0.2 eV or more. It missed 4 distances between lines of unlike elements by 0.34 eV on average, or 0.16% (HSE06 by 0.26 eV and PBEsol by 0.53 eV), and by 0.5 at most. That met our own marks. It had no case like this one, with such a species on this sort of substrate, so these values' errors may be larger. The scale of Sn is set in a metallic crystal, and carries over to other materials less well. On such scales r²SCAN's binding energies of gases were off from measurements by -0.1 to +0.1 eV for Sn, -1.2 to -0.3 eV for Ti, -1.1 to -0.3 eV for Cr, +0.3 to +0.4 eV for Fe and +0.2 to +0.9 eV for Co (at most 0.3%), and no other element was tested. A distance between such a line and another element's has that error too, and shifts between like compounds should be surer. On the molecules by which we chose the PAW files, r²SCAN's shifts differed on average from those of all-electron PySCF, whose whole core relaxes, by 0.03 eV for Sn (1%; 5 molecules; 0.17 eV in the final-state part alone), 0.03 eV for O (2%; 8 molecules; 0.05 eV in the final-state part alone), 0.04 eV for N (1%; 8 molecules; 0.02 eV in the final-state part alone) and 0.05 eV for C (1%; 10 molecules; 0.03 eV in the final-state part alone). In tests on a few insulators and semiconductors, a line moved by 0.03 eV on average and 0.16 at most with the holes twice as far apart, at the same coverage (21 holes, in PBEsol); by 0.03 eV on average and 0.10 at most with a thicker slab (9 holes, in PBEsol); by 0.01 eV on average and 0.08 at most with a finer k-mesh (15 holes, in PBEsol); by 0.03 eV on average and 0.13 at most with a cutoff of 600 eV and exact projectors (9 holes, in r²SCAN). Between our thin slabs of one compound, the distance of the substrate's own lines from each other varies by up to about 0.4 eV (0.7 in SrTiO₃). No shift of a surface species from a free molecule was checked against measurements, and such a one also has the error of the face's vacuum level. The lines are for this coverage, and include the field of the species in the other cells. In three PBEsol tests outside metals, a quarter of the coverage moved a line by 0.14 to 0.37 eV, or 14 to 27% of the species' change to the vacuum level. A line also depends on its structure: bonds 0.02 Å shorter moved one molecule's Hf 4f by 0.22 eV.", "substrate": {"about": "Its own lines are of a hole on one atom near the clean slab's middle, which is only 7 Å under its outermost atoms, moved by their initial-state shifts to the mean of that element's atoms there.", "binding_energy_eV": {"Sn 3d5/2": {"r²SCAN": 492.1, "HSE06": 492.29, "PBEsol": 491.76}, "O 1s": {"r²SCAN": 536.0, "HSE06": 536.03, "PBEsol": 535.94}}, "electronic_permittivity_in_the_slab's_middle_in_r²SCAN": 3.9, "change_of_the_vacuum_level_from_the_clean_face's_in_r²SCAN_eV": -0.56}, "lines": [{"line": "Sn 3d5/2", "atom": "Sn1", "which_is": "Sn in C2H8NOSn, bonded to O and N, and to 3 O of the surface", "atoms_like_it_with_itself": 1, "bond_lengths_ang": {"O": [1.97], "N": [2.23], "surface O": [1.94, 2.11, 2.15]}, "height_over_the_clean_face's_outermost_heavy_atom_ang": 0.7, "binding_energy_eV": {"r²SCAN": 492.52, "HSE06": 492.72, "PBEsol": 492.18}, "shifts": [{"from": "the substrate's own line", "eV": {"r²SCAN": 0.42, "HSE06": 0.43, "PBEsol": 0.42}, "initial-state_part_in_r²SCAN_eV": 0.21, "final-state_part_in_r²SCAN_eV": 0.21}, {"from": "free Sn(NMe2)4's Sn bonded to 4 N", "eV": {"r²SCAN": 1.05, "HSE06": 1.14, "PBEsol": 0.85}, "initial-state_part_in_r²SCAN_eV": 1.74, "final-state_part_in_r²SCAN_eV": -0.69}], "in_r²SCAN": {"bader_charge_without_and_with_the_hole_e": [2.38, 2.64], "species'_gain_of_bader_electrons_with_the_hole": 0.45, "correction_for_the_hole's_images_already_included_eV": 3.21}}, {"line": "O 1s", "atom": "O2", "which_is": "O in C2H8NOSn, bonded to H and Sn", "atoms_like_it_with_itself": 1, "bond_lengths_ang": {"H": [0.96], "Sn": [1.97]}, "height_over_the_clean_face's_outermost_heavy_atom_ang": 2.5, "binding_energy_eV": {"r²SCAN": 537.03, "HSE06": 537.05, "PBEsol": 536.96}, "shifts": [{"from": "the substrate's own line", "eV": {"r²SCAN": 1.02, "HSE06": 1.01, "PBEsol": 1.01}, "initial-state_part_in_r²SCAN_eV": -0.3, "final-state_part_in_r²SCAN_eV": 1.32}, {"from": "free H2O's O bonded to 2 H", "eV": {"r²SCAN": -2.87, "HSE06": -2.85, "PBEsol": -2.94}, "initial-state_part_in_r²SCAN_eV": 0.15, "final-state_part_in_r²SCAN_eV": -3.02}], "in_r²SCAN": {"bader_charge_without_and_with_the_hole_e": [-1.25, -0.76], "species'_gain_of_bader_electrons_with_the_hole": 0.25, "correction_for_the_hole's_images_already_included_eV": 3.42}}, {"line": "N 1s", "atom": "N3", "which_is": "N in C2H8NOSn, bonded to H, 2 C and Sn", "atoms_like_it_with_itself": 1, "bond_lengths_ang": {"H": [1.03], "C": [1.48, 1.48], "Sn": [2.23]}, "hydrogen_bonds": ["donated to O, 1.73 Å from the H"], "height_over_the_clean_face's_outermost_heavy_atom_ang": 1.6, "binding_energy_eV": {"r²SCAN": 405.59, "HSE06": 405.72, "PBEsol": 405.59}, "shifts": [{"from": "free Sn(NMe2)4's N bonded to 2 C and Sn", "eV": {"r²SCAN": 2.22, "HSE06": 2.28, "PBEsol": 2.04}, "initial-state_part_in_r²SCAN_eV": 2.85, "final-state_part_in_r²SCAN_eV": -0.63}], "in_r²SCAN": {"bader_charge_without_and_with_the_hole_e": [-1.21, -1.22], "species'_gain_of_bader_electrons_with_the_hole": 0.24, "correction_for_the_hole's_images_already_included_eV": 3.35}}, {"line": "C 1s", "atom": "C4", "which_is": "C in C2H8NOSn, bonded to 3 H and N", "atoms_like_it_with_itself": 2, "bond_lengths_ang": {"H": [1.09, 1.09, 1.09], "N": [1.48]}, "height_over_the_clean_face's_outermost_heavy_atom_ang": 2.0, "binding_energy_eV": {"r²SCAN": 291.3, "HSE06": 291.37, "PBEsol": 291.16}, "shifts": [{"from": "free Sn(NMe2)4's C bonded to 3 H and N", "eV": {"r²SCAN": 0.33, "HSE06": 0.39, "PBEsol": 0.22}, "initial-state_part_in_r²SCAN_eV": 1.09, "final-state_part_in_r²SCAN_eV": -0.76}], "in_r²SCAN": {"bader_charge_without_and_with_the_hole_e": [0.31, -0.78], "species'_gain_of_bader_electrons_with_the_hole": 0.15, "range_of_the_like_atoms'_initial-state_shifts_from_this_one_eV": [0.0, 0.32], "correction_for_the_hole's_images_already_included_eV": 3.42}}, {"line": "O 1s", "atom": "O5", "which_is": "surface O bonded to H and Sn, and to Sn of the species", "atoms_like_it_with_itself": 1, "bond_lengths_ang": {"H": [0.99], "Sn": [2.25], "species Sn": [2.15]}, "hydrogen_bonds": ["donated to O, 1.76 Å from the H"], "height_over_the_clean_face's_outermost_heavy_atom_ang": 0.1, "binding_energy_eV": {"r²SCAN": 537.14, "HSE06": 537.19, "PBEsol": 536.98}, "shifts": [{"from": "the substrate's own line", "eV": {"r²SCAN": 1.14, "HSE06": 1.16, "PBEsol": 1.04}, "initial-state_part_in_r²SCAN_eV": 0.62, "final-state_part_in_r²SCAN_eV": 0.52}], "in_r²SCAN": {"bader_charge_without_and_with_the_hole_e": [-1.29, -0.84], "correction_for_the_hole's_images_already_included_eV": 3.11}}, {"line": "O 1s", "atom": "O6", "which_is": "surface O bonded to 2 Sn", "atoms_like_it_with_itself": 1, "bond_lengths_ang": {"Sn": [2.01, 2.05]}, "hydrogen_bonds": ["accepted from O, 1.76 Å from the H", "accepted from N, 1.73 Å from the H"], "height_over_the_clean_face's_outermost_heavy_atom_ang": -0.7, "binding_energy_eV": {"r²SCAN": 535.47, "HSE06": 535.49, "PBEsol": 535.51}, "shifts": [{"from": "the substrate's own line", "eV": {"r²SCAN": -0.54, "HSE06": -0.55, "PBEsol": -0.43}, "initial-state_part_in_r²SCAN_eV": -0.6, "final-state_part_in_r²SCAN_eV": 0.06}], "in_r²SCAN": {"bader_charge_without_and_with_the_hole_e": [-1.28, -0.79], "correction_for_the_hole's_images_already_included_eV": 3.01}}, {"line": "O 1s", "atom": "O7", "which_is": "surface O bonded to 2 Sn, and to Sn of the species", "atoms_like_it_with_itself": 1, "bond_lengths_ang": {"Sn": [2.1, 2.15], "species Sn": [2.11]}, "height_over_the_clean_face's_outermost_heavy_atom_ang": -0.6, "binding_energy_eV": {"r²SCAN": 536.16, "HSE06": 536.2, "PBEsol": 536.1}, "shifts": [{"from": "the substrate's own line", "eV": {"r²SCAN": 0.16, "HSE06": 0.17, "PBEsol": 0.16}, "initial-state_part_in_r²SCAN_eV": 0.21, "final-state_part_in_r²SCAN_eV": -0.05}], "in_r²SCAN": {"bader_charge_without_and_with_the_hole_e": [-1.28, -0.8], "correction_for_the_hole's_images_already_included_eV": 3.05}}, {"line": "O 1s", "atom": "O8", "which_is": "surface O bonded to Sn, and to Sn of the species", "atoms_like_it_with_itself": 1, "bond_lengths_ang": {"Sn": [1.99], "species Sn": [1.94]}, "hydrogen_bonds": ["accepted from O, 2.22 Å from the H"], "height_over_the_clean_face's_outermost_heavy_atom_ang": 0.0, "binding_energy_eV": {"r²SCAN": 535.31, "HSE06": 535.34, "PBEsol": 535.33}, "shifts": [{"from": "the substrate's own line", "eV": {"r²SCAN": -0.69, "HSE06": -0.69, "PBEsol": -0.61}, "initial-state_part_in_r²SCAN_eV": -0.83, "final-state_part_in_r²SCAN_eV": 0.14}], "in_r²SCAN": {"bader_charge_without_and_with_the_hole_e": [-1.23, -0.75], "correction_for_the_hole's_images_already_included_eV": 3.09}}], "agreement_of_the_functionals": {"shifts_whose_sign_they_agree_on": 10, "shifts_whose_sign_they_disagree_on": 0, "their_mean_span": "0.11 eV, or 11% of the shifts' mean size"}, "clean_face's_top_atoms'_binding_energies_in_r²SCAN_eV": ["O bonded to H and Sn, 0.0 Å deep: 536.67", "Sn bonded to 6 O, 2.0 Å deep: 492.19", "O bonded to H and 2 Sn, 0.7 Å deep: 537.29", "O bonded to 3 Sn, 1.8 Å deep: 536.32", "O bonded to 3 Sn, 2.2 Å deep: 536.01", "O bonded to 3 Sn, 3.3 Å deep: 536.24"], "structure": {"about": "In Å, with z along the outward normal. The atoms with lines are numbered, and the rest of the species and the slab's nearest atoms follow.", "cell_ang": [[11.709, 0.0, 0.0], [4.018, 10.997, 0.0], [0.0, 0.0, 28.0]], "atoms": ["Sn1 0.00 0.00 0.00", "O2 -0.40 -0.56 1.85", "N3 -0.10 2.03 0.91", "C4 -1.47 2.41 1.33", "O5 2.05 0.38 -0.54", "O6 0.96 2.63 -1.44", "O7 -1.47 0.73 -1.32", "O8 -0.03 -1.82 -0.70", "H 0.20 2.62 0.12", "C 0.88 2.19 2.01", "H 0.61 1.53 2.83", "H 0.87 3.23 2.35", "H 1.87 1.94 1.66", "H -2.13 2.37 0.47", "H -1.46 3.43 1.71", "H -1.81 1.72 2.10", "H -0.41 -1.52 1.89", "H 1.94 1.35 -0.72", "Sn 0.21 -1.94 -2.67", "Sn 2.19 3.61 -2.69", "Sn -0.39 1.83 -2.76", "Sn -2.96 -0.06 -2.65", "H -1.88 -2.99 -0.34", "Sn 2.77 -0.06 -2.62", "O 0.87 2.78 -4.05", "O -1.78 0.97 -3.98", "O 0.74 0.07 -2.88", "O -4.02 4.02 -0.67", "O 3.37 1.89 -2.73", "O -0.36 -3.93 -2.57", "O -1.84 -1.73 -2.92", "H -4.69 3.38 -0.38", "O 1.05 5.31 -2.53", "O -1.60 3.47 -2.51", "O 2.30 -2.05 -2.48", "O -4.17 1.59 -2.46", "O -2.73 -3.29 -0.70", "O 3.62 4.40 -1.34", "H 5.03 1.52 -0.10", "O -4.21 -1.11 -1.32", "H 4.13 3.67 -0.90"]}, "run_times": ["the ground state of a slab in VASP, in PBEsol and then r²SCAN and then HSE06, with its answer to a field (190 atoms): 4,389 s on 16 vCPUs (Intel Xeon).", "a core hole of a slab in VASP, in PBEsol and then r²SCAN and then HSE06, 8 runs (190 atoms): 2,555 to 4,095 s each on 16 vCPUs (AMD EPYC, Intel Xeon)."]}